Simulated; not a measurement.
{"formula": "BaTiO3", "space_group": "R3m", "property": "a dopant's or impurity's charge states, levels and formation energy", "of": {"defect": "Ca on Ti's site"}, "series": ["Guests on Ti's site in BaTiO3 (R3m)", "Ca on Ti's site in different crystals"], "results": {"r²SCAN": {"method": {"name": "r²SCAN supercell at one k-point, searched from several starting structures in PBEsol, corrected for its size, and set against HSE06's band edges, with the energies of the states that are stable or nearly so from a larger supercell of 130 atoms", "program": "VASP 6.6.1 for the supercells and the alignment of the band edges, and our DFT code for the host's permittivities, gap in HSE06 and competing phases, with our own scripts for the search, the relaxations and the size correction", "known_error": "As it's run here, against 16 measured levels of s and p elements on a site (12 in Si or Ge), this method was 0.09 eV off on average, or 7% of the gap (34% at worst), where guessing mid-gap is 31% off. That passed our mark. It gave no value for 2 more. The tests of the method as it's run here weren't blind: the calculation, and our rules for which values count, were refined after results on those cases had been seen, though nothing was fitted to them. Formation energies were checked only for 8 interstitial 3d metals in Si, and were 0.43 eV (16%) from measured ones on average, and mostly too low.", "formation_energies": "They are VASP's, all raised by 0.05 eV, which is our DFT code's difference from it on single points at a charge of −2, each with its own elements. That is because VASP's PAW files here are lighter. At a charge of 0 the shifted energy still lies about 0.20 eV above our DFT code's."}, "values": {"host_band_gap_in_HSE06_eV": 3.96, "stable_charges": [0, -2], "further_charges_may_be_stable": true, "transition_levels": [{"charges": "0/-2", "above_valence_band_eV": 0.71, "below_conduction_band_eV": 3.25}], "formation_energy_with_fermi_level_at_valence_band_top_eV": {"0": 2.43, "-2": 3.85}, "formation_energy_with_fermi_level_in_mid_gap_eV": -0.11, "growth_for_these_energies": {"favours_the_defect": "most", "chemical_potentials_from_elements_at_0_K_eV": {"Ca": -5.31, "Ti": -8.9}, "in_equilibrium_with": ["O₂ gas at 1000 K and 1 bar", "solid CaO from the Materials Project", "solid Ba₂TiO₄ from the Materials Project"]}}, "bader_charges": {"method": "Bader's partition of r²SCAN's density in our DFT code, on VASP's structures and spins, in units of e. They are usually much smaller than formal charges.", "by_the_cell's_charge": {"0": {"guest": 1.54, "atom_that_it_replaces": 2.3, "nearest_neighbours": [{"element": "O", "count": 6, "mean_charge": -1.2, "in_the_perfect_crystal": -1.29}]}, "−2": {"guest": 1.52, "atom_that_it_replaces": 2.3, "nearest_neighbours": [{"element": "O", "count": 6, "mean_charge": -1.3, "in_the_perfect_crystal": -1.29}]}}}, "second_code": {"method": "Our DFT code repeated the stable states in r²SCAN as single points on VASP's structures and spins, with its own PAW files and its own energies of the elements. It then searched each for a lower electronic state, with the spin free and the atoms held. The structures, the band edges, any change in a larger supercell and any hydrogen-like estimate are taken from the first calculation, so those aren't checked.", "levels_above_valence_band": {"(0/−2)": {"VASP_eV": 0.71, "dft_eV": 0.81, "difference_as_percent_of_the_gap": 2.6}}, "formation_energy_from_the_elements_in_mid_gap": {"VASP_eV": 3.42, "dft_eV": 3.47, "difference_as_percent": 1.5}, "search_by_charge": {"0": "It found no state more than 0.05 eV lower.", "−2": "It found no state more than 0.05 eV lower."}}}, "HSE06": {"method": {"name": "HSE06 supercell at one k-point, with the atoms relaxed from where r²SCAN left them after a search in PBEsol, and corrected for its size, with r²SCAN's changes of energy in a larger supercell of 130 atoms", "program": "Our DFT code, after the semilocal runs in VASP 6.6.1, with our own scripts for the search, the relaxations and the size correction", "known_error": "As it's run here, against 18 measured levels of s and p elements on a site (13 in Si or Ge), this method was 0.08 eV off on average, or 9% of the gap (36% at worst), and mostly too high, where guessing mid-gap is 32% off. That passed our mark. The tests of the method as it's run here weren't blind: the calculation, and our rules for which values count, were refined after results on those cases had been seen, though nothing was fitted to them."}, "values": {"host_band_gap_eV": 4.16, "stable_charges": [0, -2], "further_charges_may_be_stable": true, "transition_levels": [{"charges": "0/-2", "above_valence_band_eV": 0.94, "below_conduction_band_eV": 3.22}]}}, "DD-RSH-CAM": {"method": {"name": "DD-RSH-CAM supercell at one k-point, with the atoms relaxed from where r²SCAN left them after a search in PBEsol, and corrected for its size, with r²SCAN's changes of energy in a larger supercell of 130 atoms", "program": "Our DFT code, after the semilocal runs in VASP 6.6.1, with our own scripts for the search, the relaxations and the size correction", "known_error": "As it's run here, against 16 measured levels of s and p elements on a site (13 in Si or Ge), this method was 0.10 eV off on average, or 10% of the gap (42% at worst), and mostly too high, where guessing mid-gap is 31% off. That passed our mark. It gave no value for 2 more. The tests of the method as it's run here weren't blind: the calculation, and our rules for which values count, were refined after results on those cases had been seen, though nothing was fitted to them."}, "values": {"host_band_gap_eV": 5.19, "stable_charges": [0, -2], "further_charges_may_be_stable": true, "transition_levels": [{"charges": "0/-2", "above_valence_band_eV": 1.55, "below_conduction_band_eV": 3.64}]}}}, "formation_energy_from_the_elements_in_mid_gap": {"about": "The guest comes from its element at 0 K, and any atom that it replaces returns to its own, so no compound limits their chemical potentials. The Fermi level is in the middle of HSE06's gap, and each method has its own lowest charge there. The elements have r²SCAN's structures and magnetic orders in each method, but for weak moments and moves worth under 0.05 eV, and any change that r²SCAN found in a larger supercell is added in each. Unless it's noted otherwise, the r²SCAN and rev-vdW-DF2 values are VASP's, shifted by our DFT code's difference from it on single points in r²SCAN. The HSE06 value comes from the same code and supercells as its levels, with no dispersion forces. The rev-vdW-DF2 value comes from single points in VASP on r²SCAN's structures and spins, at each charge within 0.5 eV of the lowest in r²SCAN. HSE06's and rev-vdW-DF2's formation energies haven't been checked against measurements. HSE06's value rests on elemental Ti, and a hybrid is poorly suited to a metal with partly filled d bands.", "r²SCAN": {"program": "VASP, shifted towards our DFT code", "charge": -2, "energy_eV": 3.47}, "HSE06": {"program": "our DFT code", "charge": -2, "energy_eV": 3.38, "by_charge_with_fermi_level_at_valence_band_top_eV": {"0": 5.66, "−2": 7.54}}, "rev-vdW-DF2": {"program": "VASP, shifted towards our DFT code", "charge": -2, "energy_eV": 3.16}, "agreement": {"on_the_sign": "they agree", "spread_eV": 0.31, "spread_as_percent_of_the_mean_size": 9}}, "explaining_quantities": {"about": "These are for the first supercell, and the charges that came out stable, except those whose energy is only an estimate. Each functional relaxes from the last one's structure, and stops once it's predicted to gain under 8 meV more (16 in r²SCAN, after its first step), so distances may be a few hundredths of an Å off its own minimum, or still the last one's. One k-point can split bonds that should be equal, by as much as 6% for a soft centre in a narrow gap, and so a splitting of that size doesn't show a real distortion. A guest's move off its site may be false too. Orbitals are Kohn–Sham ones at the supercell's one k-point, which misses the band edges, and count from that functional's own valence-band top with no correction for the cell's charge, so they aren't transition levels. The nearest atoms needn't all be bonded.", "host_band_edges_on_r²SCAN's_structure_with_the_mean_potentials_aligned": {"r²SCAN": {"valence_band_top_eV": 0.0, "conduction_band_bottom_eV": 2.83}, "HSE06": {"valence_band_top_eV": -0.73, "conduction_band_bottom_eV": 3.23}}, "host_static_permittivity_in_r²SCAN_principal_values": [23.8, 46.5, 46.5], "r²SCAN": {"moments_and_shares": "within VASP's atomic spheres", "nearest_atoms_of_the_replaced_atom_Å": {"O": [1.89, 1.89, 1.9, 2.13, 2.14, 2.14]}, "by_charge": {"0": {"nearest_atoms_Å": {"O": [2.2, 2.23, 2.23, 2.24, 2.25, 2.39]}, "guest_off_its_site_Å": 0.12, "largest_move_of_a_host_atom_Å": 0.7, "the_cell's_moment_μB": 0, "highest_filled_orbital": {"eV": -0.13, "percent_on_the_guest": 0}, "lowest_empty_orbital": {"eV": 2.99, "percent_on_the_guest": 0}}, "-2": {"nearest_atoms_Å": {"O": [2.22, 2.22, 2.22, 2.22, 2.23, 2.23]}, "guest_off_its_site_Å": 0.11, "largest_move_of_a_host_atom_Å": 0.27, "the_cell's_moment_μB": 0, "highest_filled_orbital": {"eV": -0.13, "percent_on_the_guest": 0}, "lowest_empty_orbital": {"eV": 2.91, "percent_on_the_guest": 0}}}}, "HSE06": {"moments_and_shares": "Hirshfeld's and Voronoi's, in our DFT code", "nearest_atoms_of_the_replaced_atom_Å": {"O": [1.85, 1.85, 1.86, 2.18, 2.19, 2.19]}, "by_charge": {"0": {"nearest_atoms_Å": {"O": [2.23, 2.23, 2.24, 2.25, 2.41]}, "guest_off_its_site_Å": 0.16, "largest_move_of_a_host_atom_Å": 0.74, "the_cell's_moment_μB": 0, "highest_filled_orbital": {"eV": -0.16, "percent_on_the_guest": 0}, "lowest_empty_orbital": {"eV": 4.36, "percent_on_the_guest": 0}}, "-2": {"nearest_atoms_Å": {"O": [2.23, 2.23, 2.24, 2.25]}, "guest_off_its_site_Å": 0.14, "largest_move_of_a_host_atom_Å": 0.3, "the_cell's_moment_μB": 0, "highest_filled_orbital": {"eV": -0.18, "percent_on_the_guest": 0}, "lowest_empty_orbital": {"eV": 4.29, "percent_on_the_guest": 0}}}}, "DD-RSH-CAM": {"moments_and_shares": "Hirshfeld's and Voronoi's, in our DFT code", "nearest_atoms_of_the_replaced_atom_Å": {"O": [1.84, 1.84, 1.85, 2.19, 2.2, 2.2]}, "by_charge": {"0": {"nearest_atoms_Å": {"O": [2.22, 2.24, 2.24, 2.24, 2.25, 2.42]}, "guest_off_its_site_Å": 0.16, "largest_move_of_a_host_atom_Å": 0.79, "the_cell's_moment_μB": 0, "highest_filled_orbital": {"eV": -0.16, "percent_on_the_guest": 0}, "lowest_empty_orbital": {"eV": 5.4, "percent_on_the_guest": 0}}, "-2": {"nearest_atoms_Å": {"O": [2.24, 2.24, 2.24, 2.24, 2.25, 2.26]}, "guest_off_its_site_Å": 0.14, "largest_move_of_a_host_atom_Å": 0.33, "the_cell's_moment_μB": 0, "highest_filled_orbital": {"eV": -0.18, "percent_on_the_guest": 0}, "lowest_empty_orbital": {"eV": 5.34, "percent_on_the_guest": 0}}}}}, "structure": {"host": {"relaxed_in": "r²SCAN", "relaxed_by": "our DFT code", "cell": {"a": 5.68, "c": 6.994}, "sites": [["Ba", "3a", 0, 0, 0], ["Ti", "3a", 0, 0, 0.4865], ["O", "9b", 0.1634, 0.8366, 0.3496]], "starting_structure": "a measured one from the Crystallography Open Database"}, "defect_in_r²SCAN": {"supercell_vectors_Å": [[-5.68, 6.558, -4.663], [2.84, 8.198, 4.663], [5.68, 6.558, -4.663]], "the_16_nearest_atoms_from_the_guest_by_charge_Å": {"0": [["O", -1.47, 0.93, 1.35], ["O", 0.05, -1.8, 1.3], ["O", 0.07, 1.8, -1.31], ["O", 1.61, -0.9, -1.27], ["O", 1.61, 0.9, 1.29], ["O", -2.02, -0.76, -1.03], ["Ba", 0.04, 3.26, 1.14], ["Ba", 2.86, -1.61, 1.15], ["Ba", 0.08, -3.28, -1.15], ["Ba", 0.04, 0.04, 3.48], ["Ba", -2.79, -1.66, 1.31], ["Ba", 2.87, 1.64, -1.17], ["Ba", -2.79, 1.78, -1.17], ["Ba", 0.09, 0.06, -3.55], ["O", -3.53, -0.78, -1.05], ["Ti", -2.82, 1.71, 2.26]], "-2": [["O", -1.57, -0.91, -1.27], ["O", 1.58, -0.91, -1.26], ["O", -1.54, 0.89, 1.33], ["O", 1.54, 0.92, 1.31], ["O", 0.0, 1.83, -1.27], ["O", 0.01, -1.79, 1.32], ["Ba", -2.83, -1.64, 1.13], ["Ba", 0.0, -3.25, -1.18], ["Ba", 2.84, -1.62, 1.15], ["Ba", 0.01, 0.0, 3.48], ["Ba", -2.83, 1.64, -1.18], ["Ba", -0.01, 3.29, 1.13], ["Ba", 2.85, 1.63, -1.19], ["Ba", 0.0, 0.01, -3.51], ["Ti", -2.89, 1.67, 2.26], ["Ti", 2.89, 1.68, 2.26]]}}}, "notes": {"on all the methods": ["Charges from 0 to −2 were calculated, in a supercell of 60 atoms whose images lie 9.8 Å apart. There, at one mean-value k-point, away from Γ, VASP relaxed 38 defect structures with PBEsol, and then, with r²SCAN, the best at each charge that the defect held. A relaxation stops, often at its first step in the second functional, once it is predicted to gain under 4 meV more in the first or 8 meV in the second (16 after its first step), and that gain is counted. One that runs out of steps may have up to 50 meV left. The size correction (after Kumagai and Oba) uses a static permittivity of 24 to 47 by axis. Of the structures in PBEsol, 12 began from random distortions, at a charge of −2. Where PBEsol left other forms near the best there, the lowest few were relaxed in r²SCAN too. Last, at 0, nine in PBEsol began with two of the host's O atoms joined, which led to a lower state at a charge of 0. That stage, with its finds carried to nearby charges, lowered the first supercell's own state by 1.32 eV at 0. Since the first supercell's size can decide between close structures, one more of them, at a charge of −2, was relaxed in r²SCAN in a larger one too. No clearly lower state came of that.", "No run was made at a positive charge, since the search stops where PBEsol shows no level of the defect's own for more holes, so such a state isn't ruled out.", "This Ca has no valence electron left to give once the defect's charge is −2, so at 0 the further holes are on the host's atoms.", "Only the nearest neighbours are listed, so longer bonds may be left out.", "Every value leaves out spin–orbit coupling, which in r²SCAN hardly changes the host's gap.", "The host was relaxed with its symmetry kept. On a coarser k-mesh that both codes took, VASP's gap with the supercell's PAW files differs from our DFT code's in HSE06 by −0.079 eV (−2.0%), and in DD-RSH-CAM by −0.089 eV (−1.8%). The conduction-band bottom is set by our DFT code's gap, so depths below it from VASP's cells would change by as much against VASP's own.", "DD-RSH-CAM's share of exact exchange comes from the electronic permittivity in r²SCAN, and wasn't made self-consistent. Fitted to the screening in the random-phase approximation on r²SCAN's bands, its inverse range is 1.46 Å⁻¹.", "The search can still miss a lower structure. In 91 settled defects of a random sample, twelve further random starting structures at each charge that they held lowered the least energy at some Fermi level by over 0.1 eV in 11, in r²SCAN's first supercell. The median of those falls was 0.4 eV (17% of the gap), and the largest 1.9 eV. Counting unstable charges too, 27 of 424 states fell by over 0.1 eV. This record's values include no such further random structures.", "To scale any error here, 0.1 eV is 2.5% of this crystal's gap in HSE06. The tests and other runs of ours that the methods' notes cite mostly used earlier builds of the programs."], "on r²SCAN": ["Aligned by the mean electrostatic potential, HSE06's valence-band top lies 0.73 eV below r²SCAN's, and its conduction-band bottom 0.41 eV above r²SCAN's, whose gap is 2.83 eV with the supercell's settings. Unless it is said below, a deep level stays put while those edges move, so its depth changes by that edge's shift.", "With r²SCAN, VASP also relaxed the states that are stable or nearly so in a larger supercell, of 130 atoms whose images lie 12.7 Å apart, and corrected them likewise. That changed their energies by +0.11 eV at 0, +0.11 eV at −1 with the hole trapped and +0.16 eV at −2. The results include those changes, while the structures and the relaxation that follows a capture are the first cell's. Any other charge takes the change of the nearest one that was repeated without a trapped carrier. Counting from the valence-band top, the first cell alone gave (0/−2) at 0.69 eV. A still larger cell might move the formation energy by up to as much again, either way.", "The level (0/−2) takes more than one electron at once (negative U), and there the charge −1 lies 0.10 eV higher with its hole self-trapped (and its self-interaction taken out).", "At a charge of −2, it has 6 O at 2.22 Å, where Ti had 6 O at 1.87 to 2.16 Å. At a charge of 0, it has 6 O at 2.20 to 2.39 Å, where Ti had 6 O at 1.87 to 2.16 Å, and two O have formed a bond of 1.51 Å.", "The following capture's numbers are only for information, and aren't settled, since one of its two states is never stable. At a charge of −1 the defect can capture an electron from the conduction-band bottom, which frees 3.35 eV. Of that relaxation, 0.34 eV is the correction for the cell's size, mostly for the ions' polarisation beyond it. The motion and its forces are only those within the cell. By the forces that set off that motion, the phonons' mean energy is 55 meV, and so the Huang–Rhys factor is 21. That makes the band 0.59 eV wide at half its height in the cold, and 0.66 eV at 300 K. The two states' parabolas cross 1.1 eV up, which is the classical barrier to capture without light. Any error in HSE06's gap passes into these energies. This capture is at the level (−1/−2), 0.61 eV above the valence-band top and 3.35 eV below the conduction-band bottom. That isn't among the levels above, since the state at a charge of −1 misses being stable by 0.10 eV where it comes nearest. In that state the hole traps itself. It is shared by two O, which close from 2.72 to 2.44 Å and hold 50% and 31% of its orbital.", "With the Fermi level at the valence-band top, the formation energy is 3.24 eV at a charge of −1. By these runs that charge is never stable.", "O₂ is taken as no richer than at 1000 K and 1 bar, and all else is at 0 K. With the Fermi level less than 2.04 eV below the conduction-band bottom its energy is below zero, so it would form until it had pushed the Fermi level back.", "In such a compound of Ti, HSE06's gap may be too wide as well as too narrow, and the levels' depths err with it. The edges' error also passes into the formation energies of charged states, and of those with a shallow or localised carrier.", "The chemical potentials rest on energies at 0 K in r²SCAN, by our DFT code, of the elements, the host and any competing phases, each relaxed within its symmetry and searched for lower magnetic states in small cells. Those phases were picked from lists of known and predicted crystals by earlier calculations and learned potentials' estimates, so one may have been missed. Unmeasured cells that seem to be only the host with a little of the guest weren't counted.", "Between the charges 0 and −2 this Ca's Bader charge changes by only 0.02 e, so the carriers that make that difference probably lie mostly on the host's atoms."], "on HSE06": ["Our DFT code then relaxed the perfect cell and three of the defect's structures in HSE06, on the same lattice. The perfect cell's atoms moved by up to 0.04 Å, which gained 0.23 eV, and the defect's structures were given the same moves beforehand. The valence-band top and the gap of 4.16 eV are HSE06's by our DFT code for the crystal's own cell, whose atoms were relaxed likewise, but on a k-mesh and with its symmetry kept. That widened the gap by 0.20 eV.", "At each structure's end our DFT code searched for a lower electronic state, with the net spin free. The atoms were held in that search, so it can miss a state that is lower only once they have moved. For the states that count it found none more than 0.03 eV lower.", "With r²SCAN, VASP also relaxed the states that are stable or nearly so in a larger supercell, of 130 atoms whose images lie 12.7 Å apart, and corrected them likewise. That changed their energies by +0.11 eV at 0, +0.11 eV at −1 and +0.16 eV at −2. HSE06 wasn't run in that cell, and its energies at those charges are given the same changes. Any other charge takes the change of the nearest one that was repeated without a trapped carrier. Where its own hole is spread and not trapped, that state takes the change of the one without it.", "As the Fermi level rises through the gap, the defect's charge goes from 0 to −2. (0/−2) lies 0.94 eV above the valence-band top and 3.22 eV below the conduction-band bottom. It takes more than one electron at once (negative U), and there the charge −1 lies 0.36 eV higher. No positive state was found to be stable in the gap.", "Counting from the valence-band top, the study from r²SCAN's energies, in HSE06's gap of 3.96 eV on r²SCAN's structure, has (0/−2) at 0.71 eV.", "The defect's own relaxation in HSE06 gained 0.28 eV at 0, 0.14 eV at −1 and 0.12 eV at −2.", "The following capture's numbers are only for information, and aren't settled, since one of its two states isn't counted as stable. At a charge of 0 the defect can capture an electron from the conduction-band bottom, which frees 2.86 eV. Its luminescence isn't settled, since with the atoms held the charge of −1 didn't stay on the defect, so these numbers are only for information. The atoms then move, by 6.5 amu^½ Å in mass-weighted distance, and give 3.05 eV to phonons, which is more than that, so it gives off no light. Of that relaxation, 0.11 eV is the correction for the cell's size, mostly for the ions' polarisation beyond it. The motion and its forces are only those within the cell. By the forces that set off that motion, the phonons' mean energy is 12 meV, and so the Huang–Rhys factor is 263. The two states' parabolas cross 0.00 eV up, which is the classical barrier to capture without light. Any error in HSE06's gap passes into these energies. This capture is at the level (0/−1), 1.30 eV above the valence-band top and 2.86 eV below the conduction-band bottom. That isn't among the levels above, since the state at a charge of −1 misses being stable by 0.36 eV where it comes nearest.", "In such a compound of Ti, HSE06's gap may be too wide as well as too narrow, and the levels' depths err with it."], "on DD-RSH-CAM": ["Our DFT code then relaxed the perfect cell and three of the defect's structures in DD-RSH-CAM, on the same lattice. The perfect cell's atoms moved by up to 0.04 Å, which gained 0.33 eV, and the defect's structures were given the same moves beforehand. The valence-band top and the gap of 5.19 eV are DD-RSH-CAM's by our DFT code for the crystal's own cell, whose atoms were relaxed likewise, but on a k-mesh and with its symmetry kept. That widened the gap by 0.26 eV. DD-RSH-CAM's share of exact exchange falls from 100% at short range to 19% at long range, which is the inverse of the crystal's electronic permittivity, and is half way between at 0.3 Å. Where a band edge is made of d levels whose shell isn't full, DD-RSH-CAM's gap can be far too wide: by 1 to 3 eV in the monoxides from MnO to NiO (Liu et al., 2020, J. Phys.: Condens. Matter 32, 015502). In our tests it is 0.7 eV too wide in TiO₂, whose shell is empty, and in LiCoO₂, whose cobalt has no moment, it is 6.5 eV where HSE06 gives 4.2.", "At each structure's end our DFT code searched for a lower electronic state, with the net spin free. The atoms were held in that search, so it can miss a state that is lower only once they have moved. For the states that count it found none more than 0.03 eV lower.", "With r²SCAN, VASP also relaxed the states that are stable or nearly so in a larger supercell, of 130 atoms whose images lie 12.7 Å apart, and corrected them likewise. That changed their energies by +0.11 eV at 0, +0.11 eV at −1 and +0.16 eV at −2. DD-RSH-CAM wasn't run in that cell, and its energies at those charges are given the same changes. Any other charge takes the change of the nearest one that was repeated without a trapped carrier. Where its own hole is spread and not trapped, that state takes the change of the one without it.", "As the Fermi level rises through the gap, the defect's charge goes from 0 to −2. (0/−2) lies 1.55 eV above the valence-band top and 3.64 eV below the conduction-band bottom. It takes more than one electron at once (negative U), and there the charge −1 lies 0.20 eV higher. No positive state was found to be stable in the gap.", "Counting from the valence-band top, the study from r²SCAN's energies, in HSE06's gap of 4.0 eV, has (0/−2) at 0.71 eV. That puts (0/−2) 3.25 eV below HSE06's conduction-band bottom.", "At a charge of −2, it has 6 O at 2.24 Å, where Ti had 6 O at 1.82 to 2.22 Å. At a charge of 0, it has 6 O at 2.22 to 2.42 Å, where Ti had 6 O at 1.82 to 2.22 Å, and 2 O atoms have moved 0.7 to 0.8 Å off their sites, and two O have formed a bond of 1.45 Å.", "The defect's own relaxation in DD-RSH-CAM gained 0.42 eV at 0, 0.27 eV at −1 and 0.17 eV at −2.", "The following capture's numbers are only for information, and aren't settled, since one of its two states isn't counted as stable. At a charge of 0 the defect can capture an electron from the conduction-band bottom, which frees 3.44 eV. Its luminescence isn't settled, since with the atoms held the charge of −1 didn't stay on the defect, so these numbers are only for information. The atoms then move, by 6.6 amu^½ Å in mass-weighted distance, and give 3.34 eV to phonons, so the emission peaks at 0.10 eV. Of that relaxation, 0.11 eV is the correction for the cell's size, mostly for the ions' polarisation beyond it. The motion and its forces are only those within the cell. By the forces that set off that motion, the phonons' mean energy is 13 meV, and so the Huang–Rhys factor is 256. That makes the band 0.49 eV wide at half its height in the cold, and 0.99 eV at 300 K. The two states' parabolas cross 0.00 eV up, which is the classical barrier to capture without light. Any error in DD-RSH-CAM's gap passes into these energies. This capture is at the level (0/−1), 1.75 eV above the valence-band top and 3.44 eV below the conduction-band bottom. That isn't among the levels above, since the state at a charge of −1 misses being stable by 0.20 eV where it comes nearest. In that state, with one unpaired electron and 72% of the atoms' spin on one O, it has 6 O at 2.23 to 2.26 Å, where Ti had 6 O at 1.82 to 2.22 Å."]}, "run_times": ["HSE06 single point, with a search for lower states, in our DFT code, 2 runs (60 atoms): 247 to 469 s each on 8 vCPUs (AMD EPYC, Intel Xeon).", "HSE06 relaxation, with a search for lower states, in our DFT code, 4 runs (60 atoms): 240 to 1,554 s each on 8 vCPUs (AMD EPYC, Intel Xeon).", "HSE06 band edges of the host in our DFT code (5 atoms): 7 s on 16 vCPUs (AMD EPYC).", "HSE06 relaxation of the host's own cell in our DFT code (5 atoms): 13 s on 8 vCPUs (AMD EPYC).", "HSE06 band edges of the host in our DFT code (5 atoms): 16 s on 8 vCPUs (Intel Xeon).", "DD-RSH-CAM single point, with a search for lower states, in our DFT code, 2 runs (60 atoms): 341 to 7,345 s each on 8 vCPUs (AMD EPYC, Intel Xeon).", "DD-RSH-CAM relaxation, with a search for lower states, in our DFT code, 5 runs (60 atoms): 403 to 2,649 s each on 8 vCPUs (AMD EPYC, Intel Xeon).", "DD-RSH-CAM band edges of the host in our DFT code (5 atoms): 13 s on 16 vCPUs (AMD EPYC).", "DD-RSH-CAM relaxation of the host's own cell in our DFT code (5 atoms): 23 s on 8 vCPUs (AMD EPYC).", "DD-RSH-CAM band edges of the host in our DFT code (5 atoms): 83 s on 8 vCPUs (Intel Xeon).", "HSE06 single point of a reference in our DFT code, 2 runs (1 to 2 atoms): 13 to 37 s each on 8 vCPUs (AMD EPYC).", "r²SCAN single point, with a search for lower states, in our DFT code, 3 runs (60 atoms): 25 to 78 s each on 8 vCPUs (AMD EPYC, Intel Xeon).", "r²SCAN single point of a reference in our DFT code, 2 runs (1 to 2 atoms): 3 to 6 s each on 8 vCPUs (AMD EPYC)."]}